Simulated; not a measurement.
{"formula": "HfPd9Ga2", "space_group": "P4/mmm", "property": "electric field gradients and quadrupole couplings", "method": {"name": "r²SCAN", "program": "our DFT code", "known_error": "In our tests on 74 crystals, 83 quadrupole couplings of various elements lay typically 10% from the measured ones, and within 25% four times in five, though small ones can be far off."}, "notes": ["The gradients are for atoms at rest. Vzz is the tensor's principal value of largest size. A coupling is the size of eQVzz/h, for the isotope's tabulated quadrupole moment Q (Stone, IAEA, INDC(NDS)-0833, 2021). A site's number counts its element's sites in the structure's order.", "Spin–orbit coupling is left out, which can move the gradients at and beside Hf. In our tests it moved some heavy elements' by next to nothing, and Bi's in Bi₂Se₃ by over half."], "caution": "Some of these results are doubtful; see the notes after them.", "structure": {"cell": {"a": 3.947, "c": 11.602}, "sites": [["Hf", "1a", 0, 0, 0], ["Pd", "1c", 0.5, 0.5, 0], ["Pd", "2e", 0, 0.5, 0.5], ["Pd", "2h", 0.5, 0.5, 0.3349], ["Pd", "4i", 0, 0.5, 0.1708], ["Ga", "2g", 0, 0, 0.3413]], "relaxed_in": "r²SCAN", "starting_structure": "a calculated one from the Alexandria database"}, "values": {"sites": {"Hf": {"Vzz_1e21_V_per_m2": -0.65, "asymmetry": 0.0, "isotope": "177Hf", "quadrupole_coupling_size_MHz": 52.9, "highest_NQR_line_MHz": 11.3}, "Pd1": {"Vzz_1e21_V_per_m2": -11.3, "asymmetry": 0.0, "isotope": "105Pd", "quadrupole_coupling_size_MHz": 181, "highest_NQR_line_MHz": 54.2}, "Pd2": {"Vzz_1e21_V_per_m2": -6.13, "asymmetry": 0.02, "isotope": "105Pd", "quadrupole_coupling_size_MHz": 97.8, "highest_NQR_line_MHz": 29.3}, "Pd3": {"Vzz_1e21_V_per_m2": -4.24, "asymmetry": 0.0, "isotope": "105Pd", "quadrupole_coupling_size_MHz": 67.7, "highest_NQR_line_MHz": 20.3}, "Pd4": {"Vzz_1e21_V_per_m2": -7.68, "asymmetry": 0.21, "isotope": "105Pd", "quadrupole_coupling_size_MHz": 123, "highest_NQR_line_MHz": 36.4}, "Ga": {"Vzz_1e21_V_per_m2": 0.25, "asymmetry": 0.0, "Vzz_axis": "along c", "isotope": "69Ga", "quadrupole_coupling_size_MHz": 1.04, "highest_NQR_line_MHz": 0.522}}}, "ground_state": {"method": "r²SCAN", "program": "our DFT code", "energy_above_hull_meV_per_atom": 24, "magnetic_order": "none"}, "notes_on_the_results": {"notes": ["By Löwdin's projections, Ga's p orbital along the axis of Vzz holds 0.69 electrons, and the two across it 0.68 each on average. These counts move charge from anions to cations, so they compare only between sites with like neighbours, and to about 0.03 electron. In our tests an imbalance of under 0.2 electron followed the gradient poorly.", "The gradient at Pd1, Pd2, Pd3 and Pd4 is what is left of large parts that cancel. In our repeats of gradients over 0.3 × 10²¹ V/m² that passed our other checks, our DFT code's and VASP's sizes differed by over a quarter at 3 of 36 sites of Pd and 12 of 55 of Pt.", "At Hf, Pd1, Pd2, Pd3 and Pd4, a coarser mesh of k-points may change the gradient by up to a quarter, or by 0.04 × 10²¹ V/m² where it is small."]}, "run_times": {"this_property": ["Our DFT code, r²SCAN single point with electric field gradients (12 atoms, 1,014 k-points): 18 s on 16 vCPUs (AMD EPYC).", "Our DFT code, r²SCAN single point with electric field gradients (12 atoms, 486 k-points): 39 s on 4 vCPUs (Intel Xeon).", "Our DFT code, r²SCAN single point (12 atoms, 486 k-points): 53 s on 4 vCPUs (Intel Xeon).", "Together these used 11 vCPU-minutes."]}}